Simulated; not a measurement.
{"formula": "MgAg2Zn4", "space_group": "Cm", "property": "orbital make-up of the electronic states", "method": {"name": "r²SCAN, with Löwdin's projections of the states", "program": "our DFT code", "known_error": "In our tests on 61 crystals, our DFT code and VASP agreed within 0.05 eV on a centre and 1 point on a share nine times in ten, but another choice of orbitals often changes a share by 10 to 60% of itself, and typically moves a centre by 0.1 eV, or by 0.3 for an early metal's d and 0.7 for a metal's p."}, "notes": ["Our DFT code projects the states on free atoms' orbitals, made orthogonal by Löwdin's method, and our own script averages over energy, so counts and shares are approximate.", "A shell's centre is the mean energy of the middle 80% of its filled states, over all its element's atoms, and its marks are the means around their 10% and 90% points. Its count includes its share of the bonds, so a formally empty shell has one too.", "In our tests against measurement (in arXiv:1505.05245 and arXiv:2007.11150), r²SCAN put the d states of Zn and Cd 1.6 to 3.2 eV too high.", "Energies are from the Fermi level, and states are counted down to −12 eV, or −17 for Zn 3d. A shell may have gaps between its marks, so its centre is a mean and needn't be a level. Weight in a distant band can pull a mark far out, and the centre too.", "Densities of states are of both spins, and are converged to about 5%, except beside narrow peaks and in dips. Those at the Fermi level are averaged over about 0.1 eV, so beside a steep edge they take in its tail."], "caution": "Some of these results are doubtful; see the notes after them.", "structure": {"cell": {"a": 13.508, "b": 5.638, "c": 6.612, "beta": 117.39}, "sites": [["Mg", "2a", 0, 0, 0], ["Mg", "2a", 0.3005, 0, 0.7362], ["Ag", "2a", 0.068, 0, 0.4641], ["Ag", "2a", 0.339, 0, 0.1868], ["Ag", "2a", 0.5252, 0, 0.9904], ["Ag", "2a", 0.779, 0, 0.7015], ["Zn", "2a", 0.5591, 0, 0.4356], ["Zn", "2a", 0.8332, 0, 0.172], ["Zn", "4b", 0.1576, 0.249, 0.8669], ["Zn", "4b", 0.1964, 0.2458, 0.3061], ["Zn", "4b", 0.4285, 0.2548, 0.5778]], "relaxed_in": "r²SCAN", "starting_structure": "a calculated one from the Alexandria database"}, "values": {"filled_shells": {"Ag 4d": {"electrons_per_atom": 9.9, "centre_eV": -5.55, "lower_mark_eV": -6.8, "upper_mark_eV": -4.7}, "Zn 3d": {"electrons_per_atom": 10.0, "centre_eV": -7.8, "lower_mark_eV": -8.3, "upper_mark_eV": -7.2}}, "states_at_the_fermi_level_per_eV_per_atom": 0.23, "mean_states_per_eV_per_atom_in_ranges_from_the_fermi_level": {"−1.5 to 0 eV": 0.28, "−0.3 to 0 eV": 0.25, "0 to 0.3 eV": 0.24, "0 to 1.5 eV": 0.24}, "shares_at_the_fermi_level_percent": {"Ag 4d": 4, "Zn 3d": 1, "the rest": 95}, "states_at_the_fermi_level_per_eV_per_atom_of_its_element": {"Ag 4d": 0.033, "Zn 3d": 0.004}}, "ground_state": {"method": "r²SCAN", "program": "our DFT code", "energy_above_hull_meV_per_atom": 64, "magnetic_order": "none"}, "notes_on_the_results": {"notes": ["Within 1.5 eV of the Fermi level the density of states, per eV and atom and averaged over about 0.1 eV, is highest (0.31) at −1.35 eV. Within 1.5 eV of the Fermi level it is lowest (0.23) at +0.75 eV.", "The rest of the states lies in shells that aren't named, such as most elements' outer s, or in no orbital, as between the atoms. At the Fermi level it is so large that the named shells are a poor description. Most metals' empty p shells aren't projected on, so their neighbours' counts and shares take in part of that weight.", "The remaining notes are on the crystal's structure and ground state.", "The crystal's relaxation began in space group P1 with 14 atoms in the primitive cell, and ended within 0.03 Å of the higher symmetry of space group Cm."]}, "run_times": {"this_property": ["Our DFT code, r²SCAN single point with density of states (14 atoms, 252 k-points, 1,573-point k-mesh for the density of states): 3.2 min on 16 vCPUs (AMD EPYC)."]}}